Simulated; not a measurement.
{"formula": "Fe2Nb5VSe20", "space_group": "Pm", "property": "relaxed structure and formation energy", "method": {"name": "r²SCAN+rVV10", "program": "dft", "known_error": "On layered crystals in our tests, it missed measured formation enthalpies by 0.08 eV per atom and volumes by 1.9% on average. Its competing phases and elements may have used any of our builds. Put on one zero, their energies agreed within 0.13 meV per atom in nine of ten, but about one magnetic run in fifty ended in another state."}, "notes": ["The hull is built from a list of measured and predicted phases of these elements, in the same method. Most of those were relaxed by a learned potential and then loosely by DFT, which in a few left the potential's cell as it was.", "In our tests the cohesive energies of 22 transition metals missed by 0.4 eV per atom on average, and a compound carries its elements' errors in proportion.", "The states at the Fermi level are averaged over about 0.1 eV.", "A label such as Fe1 counts that element's sites, in the structure's order.", "Our list of phases has no other structure of this formula, so none was compared.", "Without a U, r²SCAN+rVV10 can turn an insulating sulfide or selenide with moments into a metal, as r²SCAN did GaV₄S₈ in our tests, though most such metals had no gap in HSE06 either.", "r²SCAN+rVV10 can give a metal moments that are too large, or that the real one lacks, and can choose the wrong order."], "caution": "Some of these results are doubtful; see the notes after them.", "values": {"formation_energy_eV_per_atom": -0.719, "energy_above_hull_meV_per_atom": 14, "cohesive_energy_eV_per_atom": 4.39, "band_gap_eV": 0.0, "states_at_fermi_level_per_eV_per_atom": 0.31, "unenhanced_sommerfeld_coefficient_mJ_per_K2_per_mol_of_atoms": 0.72, "density_g_per_cm3": 6.0, "volume_Å3_per_atom": 21.81, "magnetic_order": "antiferromagnetic", "kind_of_order_is_decided_in_this_method": false, "net_moment_μB_per_formula_unit": 0.0, "dimensions_of_bonding": 2, "is_polar": true, "nearest_neighbours_Å": {"Se–Se": 2.35, "Fe–Se": 2.42, "V–Se": 2.44, "Nb–Se": 2.47}, "neighbours": {"Fe1": "6 Se (5 at 2.47 to 2.51 and 1 at 2.85 Å) and 2 Nb at 2.92 Å [FeSe₆ octahedron, uneven bonds, angles 77 to 109°]", "Fe2": "6 Se at 2.42 to 2.78 Å and 2 V at 3.08 Å [FeSe₆ octahedron, uneven bonds, angles 76 to 103°]", "Nb1, Nb2, Nb4 and Nb5": "8 Se at 2.62 to 2.76 Å", "Nb3": "6 Se at 2.47 to 2.79 Å and 2 Fe at 2.92 Å [NbSe₆ octahedron, uneven bonds, angles 76 to 108°]", "V": "6 Se at 2.44 to 2.63 Å and 2 Fe at 3.08 Å [VSe₆ octahedron, angles 79 to 102°]", "Se1": "1 Fe at 2.50 Å and 2 Nb at 2.55 Å", "Se2, Se3, Se6, Se8, Se12, Se13, Se17 and Se18": "1 Se at 2.35 to 2.37 Å and 2 Nb at 2.65 to 2.66 Å", "Se4": "3 Nb (2 at 2.65 and 1 at 2.74 Å)", "Se5 and Se10": "3 Nb at 2.62 to 2.74 Å and 1 Fe at 2.78 to 2.85 Å", "Se7": "1 Fe at 2.42 Å and 2 V at 2.50 Å", "Se9": "2 V at 2.56 Å and 1 Nb at 2.72 Å", "Se11, Se15 and Se20": "2 Fe at 2.47 to 2.58 Å and 1 Nb at 2.47 to 2.76 Å", "Se14": "4 Nb (2 at 2.63, 1 at 2.75 and 1 at 2.79 Å)", "Se16": "1 V at 2.44 Å and 2 Fe at 2.48 Å", "Se19": "1 V at 2.63 Å and 3 Nb (2 at 2.64 and 1 at 2.74 Å)"}, "shortest_distances_of_other_pairs_Å": {"Fe–Fe": 3.5, "Nb–Nb": 3.5, "V–V": 3.5}, "lowest_mixture_of_other_formulas": [{"formula": "NbSe3", "space_group": "P2_1/m", "share_of_atoms": 0.714, "formation_energy_eV_per_atom": -0.801, "structure_is_from": "the Materials Project"}, {"formula": "FeSe2", "space_group": "Pnnm", "share_of_atoms": 0.129, "formation_energy_eV_per_atom": -0.341, "structure_is_from": "the Materials Project"}, {"formula": "V5Se8", "space_group": "C2/m", "share_of_atoms": 0.093, "formation_energy_eV_per_atom": -0.987, "structure_is_from": "the Materials Project"}, {"formula": "Fe4Se5", "space_group": "P4/n", "share_of_atoms": 0.064, "formation_energy_eV_per_atom": -0.396, "structure_is_from": "our own calculations"}], "energy_above_that_mixture_meV_per_atom": 14}, "structure": {"cell": {"a": 9.177, "b": 3.502, "c": 19.005, "beta": 90.83}, "sites": [["Fe", "1a", 0, 0, 0], ["Fe", "1a", 0.4818, 0, 0.5037], ["Nb", "1a", 0.003, 0, 0.7197], ["Nb", "1a", 0.487, 0, 0.2301], ["Nb", "1b", 0.1757, 0.5, 0.0903], ["Nb", "1b", 0.1699, 0.5, 0.3656], ["Nb", "1b", 0.6953, 0.5, 0.8595], ["V", "1b", 0.6903, 0.5, 0.5924], ["Se", "1a", -0.0053, 0, 0.1317], ["Se", "1a", -0.0049, 0, 0.3022], ["Se", "1a", -0.0032, 0, 0.4272], ["Se", "1a", 0.3926, 0, 0.0926], ["Se", "1a", 0.3847, 0, 0.3646], ["Se", "1a", 0.5124, 0, 0.8003], ["Se", "1a", 0.513, 0, 0.6306], ["Se", "1a", 0.5277, 0, 0.9249], ["Se", "1a", 0.8932, 0, 0.586], ["Se", "1a", 0.9081, 0, 0.8558], ["Se", "1b", 0.169, 0.5, 0.9603], ["Se", "1b", 0.1788, 0.5, 0.6583], ["Se", "1b", 0.177, 0.5, 0.7831], ["Se", "1b", 0.2729, 0.5, 0.2302], ["Se", "1b", 0.2756, 0.5, 0.501], ["Se", "1b", 0.6543, 0.5, 0.4648], ["Se", "1b", 0.6641, 0.5, 0.1703], ["Se", "1b", 0.662, 0.5, 0.294], ["Se", "1b", 0.7885, 0.5, 0.7233], ["Se", "1b", 0.804, 0.5, -0.0043]], "relaxed_in": "r²SCAN+rVV10", "before_relaxation": {"source": "a calculated one from the Materials Project", "space_group": "Pm", "cell": {"a": 9.396, "b": 3.527, "c": 18.891, "beta": 93.83}, "sites": [["Fe", "1a", 0, 0, 0], ["Fe", "1a", 0.4968, 0, 0.5004], ["Nb", "1a", 0.0042, 0, 0.7313], ["Nb", "1a", 0.5056, 0, 0.2321], ["Nb", "1b", 0.1875, 0.5, 0.0914], ["Nb", "1b", 0.1951, 0.5, 0.3684], ["Nb", "1b", 0.6951, 0.5, 0.8678], ["V", "1b", 0.693, 0.5, 0.593], ["Se", "1a", 0.0094, 0, 0.1287], ["Se", "1a", 0.0163, 0, 0.3029], ["Se", "1a", 0.022, 0, 0.4286], ["Se", "1a", 0.4043, 0, 0.093], ["Se", "1a", 0.4076, 0, 0.3724], ["Se", "1a", 0.5166, 0, 0.8023], ["Se", "1a", 0.5232, 0, 0.626], ["Se", "1a", 0.5228, 0, 0.9283], ["Se", "1a", 0.8953, 0, 0.5939], ["Se", "1a", 0.9069, 0, 0.8718], ["Se", "1b", 0.1589, 0.5, 0.9622], ["Se", "1b", 0.1757, 0.5, 0.6699], ["Se", "1b", 0.1828, 0.5, 0.7958], ["Se", "1b", 0.2943, 0.5, 0.2335], ["Se", "1b", 0.3163, 0.5, 0.5042], ["Se", "1b", 0.6606, 0.5, 0.4691], ["Se", "1b", 0.6777, 0.5, 0.1708], ["Se", "1b", 0.6831, 0.5, 0.2967], ["Se", "1b", 0.7925, 0.5, 0.7311], ["Se", "1b", 0.8169, 0.5, 0.0043]]}}, "notes_on_the_results": {"notes": ["DFT reaches this structure both by itself and after a learned potential has taken the relaxation's first steps. No distortion of lower symmetry was looked for, except any that an order of spins or orbitals brings, so the crystal may be unstable against one.", "Through its 6 Se, Fe1 shares edges with 2 Fe and 4 Nb, and a corner with 1 Nb. Through its 6 Se, Fe2 shares edges with 2 Fe, 2 Nb and 2 V, and a corner with 1 Nb. Through its 6 to 8 Se, each Nb shares faces with 0 to 2 Nb, edges with 0 to 2 Fe, 2 to 4 Nb and 0 to 2 V, and corners with 0 to 1 Fe, 0 to 1 Nb and 0 to 1 V. Through its 6 Se, V shares edges with 2 Fe, 2 Nb and 2 V, and a corner with 1 Nb.", "The strongest bonds, judged by their lengths, form layers, and the shortest contact between those is Se–Se at 3.13 Å.", "The formation energy is relative to ferromagnetic bcc Fe, bcc Nb, bcc V and trigonal Se.", "The magnetic order is undecided, since the lowest states are too close to rank with confidence."]}, "run_times": {"relaxation_and_ground_state": ["The learned potential PET-OMat, first guess at the structure, which DFT may not use (28 atoms): 12 s on 4 vCPUs (Intel Xeon).", "r²SCAN+rVV10 single point, 35 runs (spin-polarised): from 34 s (28 atoms, 21 k-points) to 12 min (56 atoms, 48 k-points, light settings) on 16 vCPUs, summing to 2.0 h.", "r²SCAN+rVV10 single point, 24 runs (28 atoms, light settings): from 56 s (90 k-points) to 15 min (72 k-points, spin-polarised) on 4 vCPUs, summing to 2.4 h.", "r²SCAN+rVV10 single point, 7 runs (spin-polarised, light settings): from 5 s (28 atoms, 72 k-points) to 13 s (56 atoms, 48 k-points) on one H100 GPU, summing to 64 s.", "r²SCAN+rVV10 relaxation (28 atoms, 72 k-points, spin-polarised, 13 steps): 3.9 min on one H100 GPU.", "r²SCAN+rVV10 relaxation (28 atoms, 30 k-points, spin-polarised, 7 steps): 23 min on 16 vCPUs (Intel Xeon 6975P-C).", "r²SCAN+rVV10 relaxation, 8 runs (spin-polarised): from 11 s (28 atoms, 144 k-points, 4 steps) to 20 s (56 atoms, 72 k-points, 8 steps) on one H100 GPU, summing to 2.0 min.", "r²SCAN+rVV10 relaxation, 23 runs: from 76 s (28 atoms, 30 k-points, spin-polarised, 7 steps) to 24 min (56 atoms, 36 k-points, spin-polarised, 9 steps) on 16 vCPUs, summing to 1.9 h.", "r²SCAN+rVV10 single point, 4 runs (28 atoms, spin-polarised): from 3.1 min (72 k-points, light settings) to 10 min (16 k-points) on 16 vCPUs (AMD EPYC), summing to 20 min.", "r²SCAN+rVV10 single point, 5 runs (28 atoms, spin-polarised, light settings): from 19 min (64 k-points) to 39 min (72 k-points) on 4 vCPUs, summing to 2.6 h.", "r²SCAN+rVV10 single point (28 atoms, 80 k-points, spin-polarised, light settings): 12 s on one H100 GPU.", "r²SCAN+rVV10 single point with band energies (56 atoms, 72 k-points, bands at 79 k-points, spin-polarised): 13 min on 16 vCPUs (Intel Xeon).", "Together these used 97 vCPU-hours and 7.2 min of an H100."]}}